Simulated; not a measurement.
{"series": "Light atoms in amorphous MoN", "what_changes": "the guest", "about": "These values are gathered from the members' own records, and the series may have further members that aren't given here. A pair of members is compared in the methods that have both. The methods disagree on it if two put it in opposite orders, each by more than any stated margin, and it's otherwise too close to tell if one is within that margin. Signs are counted likewise. A percentage is null where the mean size is within the margin. Agreement between methods doesn't show that they're right.", "quantities": [{"quantity": "the solution energy at a cell's lowest site, from the element's gas (or diamond, or α-boron), in eV", "methods_and_checks": ["Plane-wave PAW DFT in VASP 6.6.1, as means over periodic cells of 100 to 120 atoms that learned potentials quenched. The learned potential PET-MAD-S 1.6 mapped the guest's sites and hops. r²SCAN chose among them, and relaxed the lowest site and the highest saddle. PBEsol and RPBE are single points on those structures, scaled to their own volumes of the host, and may themselves prefer others. No value includes vibrations, and the search can miss a lower site or chain. Between the cells of one glass, the activation energy of diffusion has a standard deviation of about 15%. The solution energy's is 0.06 eV for H in alloys and 0.2 eV in nitrides and carbides (of a typical 0.4 eV), 0.2 to 0.3 eV for N, O and F (about 10%), 0.3 to 0.4 eV for B, C and Cl (35 to 50%), and 0.2, 0.45 and 0.7 eV for He, S and Ar (about 20%). Br's is 0.7 eV, as large as its typical value. A smaller difference between two hosts may be chance. This sort of case hasn't been checked against measurements. For H in metallic glasses, the same calculation mostly gave barriers that were too high, by 30 to 80%, and too low a D."], "members": [{"member": "H", "note": "Its record lists doubts.", "r²SCAN": -0.33, "PBEsol": -0.48, "RPBE": -0.14}, {"member": "He", "note": "Its record lists doubts.", "r²SCAN": 0.95, "PBEsol": 0.91, "RPBE": 1.15}, {"member": "B", "note": "Its record lists doubts.", "r²SCAN": -0.74, "PBEsol": -0.81, "RPBE": -0.59}, {"member": "C", "note": "The mean activation energies are over only 2 of the 3 cells. Its record lists doubts.", "r²SCAN": 0.14, "PBEsol": 0.11, "RPBE": 0.21}, {"member": "N", "note": "The mean activation energies are over only 1 of the 3 cells. The chain is one on which the added N atom itself travels. Trading places with the host's own N wasn't searched, and may be easier. Its record lists doubts.", "r²SCAN": -0.72, "PBEsol": -0.9, "RPBE": -0.12}, {"member": "O", "note": "The mean activation energies are over only 1 of the 3 cells. Its record lists doubts.", "r²SCAN": -3.12, "PBEsol": -3.1, "RPBE": -2.39}, {"member": "F", "note": "Its record lists doubts.", "r²SCAN": -3.35, "PBEsol": -3.1, "RPBE": -2.65}, {"member": "S", "note": "The mean activation energies are over only 2 of the 3 cells. Its record lists doubts.", "r²SCAN": -1.31, "PBEsol": -1.7, "RPBE": -0.69}, {"member": "Cl", "note": "The mean activation energies are over only 1 of the 3 cells. Its record lists doubts.", "r²SCAN": -0.94, "PBEsol": -1.03, "RPBE": -0.11}, {"member": "Ar", "note": "The mean activation energies are over only 1 of the 3 cells. Its record lists doubts.", "r²SCAN": 3.49, "PBEsol": 3.4, "RPBE": 3.89}, {"member": "Br", "note": "Its record lists doubts.", "r²SCAN": 0.0, "PBEsol": -0.27, "RPBE": 0.78}], "agreement": {"margin": 0.05, "all methods": {"on_each_member's_sign": {"agree": 10, "disagree": 1}, "on_each_pair's_order": {"agree": 48, "disagree": 3, "too_close_to_tell": 4}}, "PBEsol against r²SCAN": {"on_each_member's_sign": {"agree": 10, "disagree": 0, "too_close_to_tell": 1}, "on_each_pair's_order": {"agree": 53, "disagree": 0, "too_close_to_tell": 2}, "mean_difference": -0.0945, "mean_absolute_difference_as_percent_of_the_mean_size": 10.5, "mean_absolute_difference_in_changes_between_members_as_percent_of_their_mean_size": 8.8}, "RPBE against r²SCAN": {"on_each_member's_sign": {"agree": 10, "disagree": 0, "too_close_to_tell": 1}, "on_each_pair's_order": {"agree": 49, "disagree": 2, "too_close_to_tell": 4}, "mean_difference": 0.479, "mean_absolute_difference_as_percent_of_the_mean_size": 34.9, "mean_absolute_difference_in_changes_between_members_as_percent_of_their_mean_size": 16.0}}}, {"quantity": "the activation energy of permeation: the highest saddle on the lowest endless chain, from the element's gas (or diamond, or α-boron), in eV", "methods_and_checks": ["Plane-wave PAW DFT in VASP 6.6.1, as means over periodic cells of 100 to 120 atoms that learned potentials quenched. The learned potential PET-MAD-S 1.6 mapped the guest's sites and hops. r²SCAN chose among them, and relaxed the lowest site and the highest saddle. PBEsol and RPBE are single points on those structures, scaled to their own volumes of the host, and may themselves prefer others. No value includes vibrations, and the search can miss a lower site or chain. Between the cells of one glass, the activation energy of diffusion has a standard deviation of about 15%. The solution energy's is 0.06 eV for H in alloys and 0.2 eV in nitrides and carbides (of a typical 0.4 eV), 0.2 to 0.3 eV for N, O and F (about 10%), 0.3 to 0.4 eV for B, C and Cl (35 to 50%), and 0.2, 0.45 and 0.7 eV for He, S and Ar (about 20%). Br's is 0.7 eV, as large as its typical value. A smaller difference between two hosts may be chance. This sort of case hasn't been checked against measurements. For H in metallic glasses, the same calculation mostly gave barriers that were too high, by 30 to 80%, and too low a D."], "members": [{"member": "H", "note": "Its record lists doubts.", "r²SCAN": 1.05, "PBEsol": 0.84, "RPBE": 1.15}, {"member": "He", "note": "Its record lists doubts.", "r²SCAN": 3.94, "PBEsol": 3.73, "RPBE": 3.97}, {"member": "B", "note": "Its record lists doubts.", "r²SCAN": 1.98, "PBEsol": 1.85, "RPBE": 1.91}, {"member": "C", "note": "The mean activation energies are over only 2 of the 3 cells. Its record lists doubts.", "r²SCAN": 3.15, "PBEsol": 2.97, "RPBE": 3.03}, {"member": "N", "note": "The mean activation energies are over only 1 of the 3 cells. The chain is one on which the added N atom itself travels. Trading places with the host's own N wasn't searched, and may be easier. Its record lists doubts.", "r²SCAN": 1.8, "PBEsol": 1.69, "RPBE": 2.19}, {"member": "O", "note": "The mean activation energies are over only 1 of the 3 cells. Its record lists doubts.", "r²SCAN": -0.56, "PBEsol": -0.67, "RPBE": -0.16}, {"member": "F", "note": "Its record lists doubts.", "r²SCAN": -0.71, "PBEsol": -0.42, "RPBE": -0.05}, {"member": "S", "note": "The mean activation energies are over only 2 of the 3 cells. Its record lists doubts.", "r²SCAN": 2.74, "PBEsol": 2.07, "RPBE": 2.79}, {"member": "Cl", "note": "The mean activation energies are over only 1 of the 3 cells. Its record lists doubts.", "r²SCAN": 3.25, "PBEsol": 2.79, "RPBE": 3.6}, {"member": "Ar", "note": "The mean activation energies are over only 1 of the 3 cells. Its record lists doubts.", "r²SCAN": 7.82, "PBEsol": 7.47, "RPBE": 7.89}], "agreement": {"margin": 0.05, "all methods": {"on_each_member's_sign": {"agree": 9, "disagree": 0, "too_close_to_tell": 1}, "on_each_pair's_order": {"agree": 42, "disagree": 3}}, "PBEsol against r²SCAN": {"on_each_member's_sign": {"agree": 10, "disagree": 0}, "on_each_pair's_order": {"agree": 43, "disagree": 2}, "mean_difference": -0.214, "mean_absolute_difference_as_percent_of_the_mean_size": 10.1, "mean_absolute_difference_in_changes_between_members_as_percent_of_their_mean_size": 10.1}, "RPBE against r²SCAN": {"on_each_member's_sign": {"agree": 9, "disagree": 0, "too_close_to_tell": 1}, "on_each_pair's_order": {"agree": 43, "disagree": 2}, "mean_difference": 0.186, "mean_absolute_difference_as_percent_of_the_mean_size": 8.3, "mean_absolute_difference_in_changes_between_members_as_percent_of_their_mean_size": 10.5}}}, {"quantity": "the activation energy of diffusion: the highest saddle on the lowest endless chain, over the lowest site, in eV", "methods_and_checks": ["Plane-wave PAW DFT in VASP 6.6.1, as means over periodic cells of 100 to 120 atoms that learned potentials quenched. The learned potential PET-MAD-S 1.6 mapped the guest's sites and hops. r²SCAN chose among them, and relaxed the lowest site and the highest saddle. PBEsol and RPBE are single points on those structures, scaled to their own volumes of the host, and may themselves prefer others. No value includes vibrations, and the search can miss a lower site or chain. Between the cells of one glass, the activation energy of diffusion has a standard deviation of about 15%. The solution energy's is 0.06 eV for H in alloys and 0.2 eV in nitrides and carbides (of a typical 0.4 eV), 0.2 to 0.3 eV for N, O and F (about 10%), 0.3 to 0.4 eV for B, C and Cl (35 to 50%), and 0.2, 0.45 and 0.7 eV for He, S and Ar (about 20%). Br's is 0.7 eV, as large as its typical value. A smaller difference between two hosts may be chance. This sort of case hasn't been checked against measurements. For H in metallic glasses, the same calculation mostly gave barriers that were too high, by 30 to 80%, and too low a D."], "members": [{"member": "H", "note": "Its record lists doubts.", "r²SCAN": 1.38, "PBEsol": 1.32, "RPBE": 1.29}, {"member": "He", "note": "Its record lists doubts.", "r²SCAN": 2.98, "PBEsol": 2.82, "RPBE": 2.82}, {"member": "B", "note": "Its record lists doubts.", "r²SCAN": 2.72, "PBEsol": 2.67, "RPBE": 2.5}, {"member": "C", "note": "The mean activation energies are over only 2 of the 3 cells. Its record lists doubts.", "r²SCAN": 3.18, "PBEsol": 3.05, "RPBE": 2.99}, {"member": "N", "note": "The mean activation energies are over only 1 of the 3 cells. The chain is one on which the added N atom itself travels. Trading places with the host's own N wasn't searched, and may be easier. Its record lists doubts.", "r²SCAN": 2.5, "PBEsol": 2.64, "RPBE": 2.3}, {"member": "O", "note": "The mean activation energies are over only 1 of the 3 cells. Its record lists doubts.", "r²SCAN": 2.6, "PBEsol": 2.46, "RPBE": 2.23}, {"member": "F", "note": "Its record lists doubts.", "r²SCAN": 2.63, "PBEsol": 2.68, "RPBE": 2.6}, {"member": "S", "note": "The mean activation energies are over only 2 of the 3 cells. Its record lists doubts.", "r²SCAN": 3.95, "PBEsol": 3.53, "RPBE": 3.31}, {"member": "Cl", "note": "The mean activation energies are over only 1 of the 3 cells. Its record lists doubts.", "r²SCAN": 4.71, "PBEsol": 4.46, "RPBE": 4.12}, {"member": "Ar", "note": "The mean activation energies are over only 1 of the 3 cells. Its record lists doubts.", "r²SCAN": 5.06, "PBEsol": 4.87, "RPBE": 4.66}], "agreement": {"margin": 0.05, "all methods": {"on_each_member's_sign": {"agree": 10, "disagree": 0}, "on_each_pair's_order": {"agree": 40, "disagree": 2, "too_close_to_tell": 3}}, "PBEsol against r²SCAN": {"on_each_member's_sign": {"agree": 10, "disagree": 0}, "on_each_pair's_order": {"agree": 40, "disagree": 1, "too_close_to_tell": 4}, "mean_difference": -0.121, "mean_absolute_difference_as_percent_of_the_mean_size": 5.0, "mean_absolute_difference_in_changes_between_members_as_percent_of_their_mean_size": 14.2}, "RPBE against r²SCAN": {"on_each_member's_sign": {"agree": 10, "disagree": 0}, "on_each_pair's_order": {"agree": 42, "disagree": 2, "too_close_to_tell": 1}, "mean_difference": -0.289, "mean_absolute_difference_as_percent_of_the_mean_size": 9.1, "mean_absolute_difference_in_changes_between_members_as_percent_of_their_mean_size": 18.8}}}]}